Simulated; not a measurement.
{"formula": "AlSb", "space_group": "F-43m", "property": "the electronic and static permittivities, Born charges and optical vibrations at Γ", "method": {"name": "the dielectric response, starting from the crystal as relaxed in HSE06+D3", "program": "our DFT code", "run_in": "HSE06+D3", "as_run": ["Our DFT code calculated the response to a field and the vibrations at Γ by perturbation theory in HSE06+D3, for the relaxed crystal."], "by_quantity": ["birefringence: HSE06+D3, of the electrons alone, at long wavelengths; in size", "refractive index: HSE06+D3, of the electrons alone, at long wavelengths"], "in_general": "Perturbation theory gives the electronic permittivity and, except in most magnets, the Born charges. Where it can't take the ground state's functional, another stands in. Harmonic vibrations give the ions' part. Against measurements, r²SCAN's electronic permittivity was typically 5% off (HSE06's 2%), at worst 31% high or 66% low, and the top frequency 3%. Across 120 crystals, r²SCAN's static permittivity was typically 4% off below 20, and 21% above. Our DFT code gives the electrons' response and force constants. A repeat uses VASP. Our own scripts take slopes where runs give only forces or Berry phases, impose symmetry and sum rules, find the modes, and apply Gonze and Lee's formulas."}, "notes": ["Our DFT code calculated the response to a field and the vibrations at Γ by perturbation theory in HSE06+D3, for the relaxed crystal."], "structure": {"cell": {"a": 6.089}, "sites": [["Al", "4a", 0, 0, 0], ["Sb", "4c", 0.25, 0.25, 0.25]], "relaxed_in": "HSE06+D3", "starting_structure": "a measured one from the Crystallography Open Database"}, "values": {"electronic_permittivity": 9.78, "static_permittivity": 10.9, "refractive_index": 3.127, "birefringence": 0, "lowest_optical_vibration_at_Γ_in_cm⁻¹": 333, "highest_vibration_at_Γ_without_the_longitudinal_shift_in_cm⁻¹": 333, "highest_vibration_at_Γ_with_the_longitudinal_shift_in_cm⁻¹": 353}, "notes_on_the_results": {"notes": ["Electronic permittivity ε∞, with the ions held: 9.78. Well below the gap and above the vibrations, the mean gives a refractive index of 3.127.", "Born charges in e, as means over directions: Al +1.81, Sb −1.81.", "Static permittivity, with the ions free and the cell held: 10.9. The ions' part comes from the vibration at 333 cm⁻¹, whose kinetic energy is 82% Al and 18% Sb.", "Optical vibrations at Γ, without the longitudinal shift, in cm⁻¹: 333* (×3). Those marked * are infrared-active. With the field that a long polar wave brings, the highest frequency in any direction is 353 cm⁻¹."]}, "run_times": {"this_calculation": ["Our DFT code, HSE06+D3 DFPT Γ-point phonons with their ground state (2 atoms, 7×7×7 k-mesh): 2.2 min on 16 vCPUs (Intel Xeon).", "Our DFT code, HSE06 single point (2 atoms, 4×4×4 k-mesh): 11 s on 16 vCPUs (Intel Xeon).", "Our DFT code, HSE06 DFPT permittivity and Born charges with their ground state (2 atoms, 4×4×4 k-mesh, 6×6×6 k-mesh for the field's response in a reduced basis, 3×3×3 k-mesh for the exact exchange in that response): 48 s on 16 vCPUs (Intel Xeon).", "Together these used 50 vCPU-minutes."]}}